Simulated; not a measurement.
{"formula": "VPt4Zn3", "space_group": "P4/mmm", "property": "orbital make-up of the electronic states", "method": {"name": "r²SCAN, with Löwdin's projections of the states", "program": "our DFT code", "known_error": "In our tests on 61 crystals, our DFT code and VASP agreed within 0.05 eV on a centre and 1 point on a share nine times in ten, but another choice of orbitals often changes a share by 10 to 60% of itself, and typically moves a centre by 0.1 eV, or by 0.3 for an early metal's d and 0.7 for a metal's p."}, "notes": ["Our DFT code projects the states on free atoms' orbitals, made orthogonal by Löwdin's method, and our own script averages over energy, so counts and shares are approximate.", "A shell's centre is the mean energy of the middle 80% of its filled states, over all its element's atoms, and its marks are the means around their 10% and 90% points. Its count includes its share of the bonds, so a formally empty shell has one too.", "In our tests against measurement (in arXiv:1505.05245 and arXiv:2007.11150), r²SCAN put the d states of Zn and Cd 1.6 to 3.2 eV too high.", "Energies are from the Fermi level, and states are counted down to −12 eV, or −17 for V 3d and Zn 3d. A shell may have gaps between its marks, so its centre is a mean and needn't be a level. Weight in a distant band can pull a mark far out, and the centre too.", "Densities of states are of both spins, and are converged to about 5%, except beside narrow peaks and in dips. Those at the Fermi level are averaged over about 0.1 eV, so beside a steep edge they take in its tail.", "The rest of the states lies in shells that aren't named, such as most elements' outer s, or in no orbital, as between the atoms. Most metals' empty p shells aren't projected on, so their neighbours' counts and shares take in part of that weight.", "These states are calculated without spin–orbit coupling, which would split Pt 5d.", "The remaining notes are on the crystal's structure and ground state.", "r²SCAN can give a metal moments that are too large, or that the real one lacks, and can choose the wrong order."], "values": {"filled_shells": {"V 3d": {"electrons_per_atom": 3.8, "centre_eV": -1.97, "lower_mark_eV": -5.0, "upper_mark_eV": -0.3}, "Pt 5d": {"electrons_per_atom": 9.2, "centre_eV": -3.63, "lower_mark_eV": -6.1, "upper_mark_eV": -1.7}, "Zn 3d": {"electrons_per_atom": 10.0, "centre_eV": -7.47, "lower_mark_eV": -8.0, "upper_mark_eV": -6.3}}, "states_at_the_fermi_level_per_eV_per_atom": 0.35, "mean_states_per_eV_per_atom_in_ranges_from_the_fermi_level": {"−1.5 to 0 eV": 0.48, "−0.3 to 0 eV": 0.43, "0 to 0.3 eV": 0.33, "0 to 1.5 eV": 0.43}, "shares_at_the_fermi_level_percent": {"V 3d": 38, "Pt 5d": 32, "Zn 3d": 1, "the rest": 29}, "states_at_the_fermi_level_per_eV_per_atom_of_its_element": {"V 3d": 1.06, "Pt 5d": 0.23, "Zn 3d": 0.009}}, "structure": {"cell": {"a": 2.822, "c": 14.316}, "sites": [["V", "1a", 0, 0, 0], ["Pt", "2h", 0.5, 0.5, 0.1275], ["Pt", "2h", 0.5, 0.5, 0.3764], ["Zn", "1b", 0, 0, 0.5], ["Zn", "2g", 0, 0, 0.2542]], "relaxed_in": "r²SCAN", "starting_structure": "a calculated one from the Alexandria database"}, "ground_state": {"method": "r²SCAN", "program": "our DFT code", "energy_above_hull_meV_per_atom": 9, "magnetic_order": "antiferromagnetic"}, "notes_on_the_results": {"notes": ["Within 1.5 eV of the Fermi level the density of states, per eV and atom and averaged over about 0.1 eV, is highest (0.62) at the lower end of that range. Within 1.5 eV of the Fermi level it is lowest (0.32) at +0.50 eV."]}, "run_times": {"this_property": ["Our DFT code, r²SCAN single point with density of states (16 atoms, 273 k-points, 1,380-point k-mesh for the density of states, spin-polarised): 1.9 min on 16 vCPUs (AMD EPYC)."]}}